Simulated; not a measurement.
{"formula": "PaH2Te", "space_group": "Pmmn", "property": "electric field gradients and quadrupole couplings", "method": {"name": "r²SCAN", "program": "dft", "known_error": "In our tests on 74 crystals, none a known magnet or with a U, 83 quadrupole couplings lay typically 10% from the measured ones, but small ones can be far off, and in four salts with nearly degenerate d orbitals Fe's Mössbauer splittings were mostly 1.6 to 3 times too large."}, "notes": ["The gradients are for atoms at rest. Vzz is the tensor's principal value of largest size. A coupling is the size of eQVzz/h, for the isotope's tabulated quadrupole moment Q (Stone, IAEA, INDC(NDS)-0833, 2021).", "Spin–orbit coupling is left out, which can move the gradients at and beside Pa and Te. In our tests it moved some heavy elements' by next to nothing, and Bi's in Bi₂Se₃ by over half.", "The gradients are those of the magnetic state, whose order, uneven filling of the orbitals or slight distortion can give a site a gradient or an asymmetry that the structure's symmetry forbids. Where it makes a site's atoms differ, the largest is given. An NQR line leaves out the hyperfine field of that order, which would split it.", "Our tests had no ²H.", "The remaining notes are on the crystal's structure and ground state.", "Few compounds of Pa have been made, so a missing competing phase is likelier than usual.", "A partly filled 5f shell has several states in r²SCAN, and a calculation can end in one that is up to 0.1 eV per atom above the lowest, with another gap and another ranking of the magnetic orders. In our tests, r²SCAN's volumes for metals with moments on uranium, plutonium or americium ran from 6% too small to 15% too large.", "The ground state's moments on protactinium are the spins alone, without the orbital moments that spin–orbit coupling brings. The real moments on protactinium, and their order, may be quite different, and in many such metals they vanish.", "DFT can miss strong correlation in the 5f bands of protactinium, so the real states at the Fermi level may be quite different.", "r²SCAN can give a metal moments that are too large, or that the real one lacks, and can choose the wrong order."], "caution": "Some of these results are doubtful; see the notes after them.", "values": {"sites": {"Pa": {"Vzz_1e21_V_per_m2": null}, "H": {"Vzz_1e21_V_per_m2": -0.49, "asymmetry": 0.19, "Vzz_axis": "at 83° to its shortest bond (to Pa)", "isotope": "2H", "quadrupole_coupling_size_MHz": 0.034, "highest_NQR_line_MHz": 0.027}, "Te": {"Vzz_1e21_V_per_m2": 7.81, "asymmetry": 0.22}}}, "structure": {"origin_choice": 2, "cell": {"a": 3.893, "b": 6.058, "c": 5.287}, "sites": [["Pa", "2a", 0.25, 0.25, 0.1214], ["H", "4e", 0.25, 0.5589, 0.8965], ["Te", "2b", 0.25, 0.75, 0.3782]], "relaxed_in": "r²SCAN", "starting_structure": "a guess, made by putting other elements into another crystal's structure, and relaxing or resizing it with learned potentials"}, "ground_state": {"method": "r²SCAN", "program": "dft", "energy_above_hull_meV_per_atom": 0, "magnetic_order": "ferromagnetic", "kind_of_order_is_decided_in_this_method": false}, "notes_on_the_results": {"notes": ["In 10²¹ V/m², Vzz comes out as +50.6 (asymmetry 0.15) at Pa. That isn't given as a value, since the f shell may be partly filled, and this calculation can't be relied on for which of its orbitals are filled.", "At Te, a coarser mesh of k-points may change the gradient by up to a quarter, or by 0.04 × 10²¹ V/m² where it is small.", "The remaining notes are on the crystal's structure and ground state.", "The magnetic order is undecided, since the lowest states are too close to rank with confidence.", "The ground state's bands, in r²SCAN, touch or overlap only slightly, and that functional can close a real gap.", "Spin–orbit coupling takes the ground state's density of states at the Fermi level from 0.09 to 0.13 per eV per atom."]}, "run_times": {"this_property": ["r²SCAN single point with electric field gradients, 2 runs (8 atoms, spin-polarised): 38 s (1,512 k-points) and 2.4 min (3,200 k-points) on 16 vCPUs."]}}